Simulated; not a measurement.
{"formula": "Ti2MnCo9", "space_group": "R3m", "property": "relaxed structure and formation energy", "method": {"name": "r²SCAN", "program": "dft", "known_error": "On magnetic metals in our tests, it missed measured formation enthalpies by 0.08 eV per atom and volumes by 2% on average. Its competing phases and elements may have used any of our builds. Put on one zero, their energies agreed within 0.13 meV per atom in nine of ten, but about one magnetic run in fifty ended in another state."}, "notes": ["A learned potential took the relaxation's first steps, and DFT finished it. No distortion of lower symmetry was looked for, except any that an order of spins or orbitals brings, so the crystal may be unstable against one.", "The hull is built from a list of measured and predicted phases of these elements, in the same method. Most of those were relaxed by a learned potential and then loosely by DFT, which in a few left the potential's cell as it was.", "In our tests the cohesive energies of 22 transition metals missed by 0.4 eV per atom on average, and a compound carries its elements' errors in proportion.", "The states at the Fermi level are averaged over about 0.1 eV.", "A label such as Ti1 counts that element's sites, in the structure's order.", "The formation energy is relative to ω-Ti (lower in r²SCAN than its usual form), antiferromagnetic δ-Mn (lower in r²SCAN than its usual form) and ferromagnetic fcc Co (lower in r²SCAN than its usual form).", "Our list of phases has no other structure of this formula, so none was compared.", "r²SCAN puts the magnetic metals Cr, Fe and Co too low in energy beside many of their compounds, so one that has been made can seem unstable, most of all where that element is among its competing phases. In our tests, the formation energies of CoSb, Co₂P, Zr₂Co, HfCo₂, FeGe, FeSi and Cr₃Si lay about 0.1 to 0.2 eV per atom above measured ones, but those of Pt's alloys with Cr or Fe (CrPt₃, FePt, FePt₃ and Fe₃Pt) lay about as far below.", "r²SCAN can give a metal moments that are too large, or that the real one lacks, and can choose the wrong order."], "values": {"formation_energy_eV_per_atom": -0.047, "energy_above_hull_meV_per_atom": 152, "cohesive_energy_eV_per_atom": 4.64, "band_gap_eV": 0.0, "states_at_fermi_level_per_eV_per_atom": 0.64, "unenhanced_sommerfeld_coefficient_mJ_per_K2_per_mol_of_atoms": 1.5, "density_g_per_cm3": 8.06, "volume_Å3_per_atom": 11.69, "magnetic_order": "ferrimagnetic", "kind_of_order_is_decided_in_this_method": true, "net_moment_μB_per_formula_unit": 14.69, "dimensions_of_bonding": 3, "is_polar": true, "nearest_neighbours_Å": {"Co–Co": 2.42, "Ti–Co": 2.46, "Mn–Co": 2.49}, "neighbours": {"Ti1": "12 Co (6 at 2.53, 3 at 2.59 and 3 at 2.65 Å) [anticuboctahedron]", "Ti2": "12 Co (3 at 2.46, 6 at 2.54 and 3 at 2.65 Å) [cuboctahedron]", "Mn": "12 Co (3 at 2.49, 6 at 2.54 and 3 at 2.65 Å) [anticuboctahedron]", "Co1": "8 Co (4 at 2.48, 2 at 2.56 and 2 at 2.58 Å), 3 Ti (2 at 2.54 and 1 at 2.59 Å) and 1 Mn at 2.65 Å [cuboctahedron]", "Co2": "8 Co at 2.48 to 2.61 Å, 2 Mn at 2.54 Å and 2 Ti at 2.65 Å [anticuboctahedron]", "Co3": "8 Co at 2.42 to 2.64 Å, 3 Ti (1 at 2.46 and 2 at 2.53 Å) and 1 Mn at 2.49 Å [anticuboctahedron]"}, "shortest_distances_of_other_pairs_Å": {"Ti–Ti": 3.5, "Ti–Mn": 3.53}, "lowest_mixture_of_other_formulas": [{"formula": "Ti2MnCo3", "space_group": "P-3m1", "share_of_atoms": 0.5, "formation_energy_eV_per_atom": -0.4, "structure_is_by_analogy": true}, {"formula": "Co", "share_of_atoms": 0.5}], "energy_above_that_mixture_meV_per_atom": 152}, "structure": {"cell": {"a": 5.061, "c": 18.969}, "sites": [["Ti", "3a", 0, 0, 0], ["Ti", "3a", 0, 0, 0.2322], ["Mn", "3a", 0, 0, 0.4374], ["Co", "9b", 0.1632, 0.8368, 0.5549], ["Co", "9b", 0.1646, 0.8354, 0.7828], ["Co", "9b", 0.174, 0.826, 0.3339]], "relaxed_in": "r²SCAN", "before_relaxation": {"source": "a calculated one, made by putting other elements into a structure from the Materials Project or the Crystallography Open Database and relaxing it with the learned potential PET-OMat", "space_group": "R3m", "cell": {"a": 5.025, "c": 18.301}, "sites": [["Ti", "3a", 0, 0, 0], ["Ti", "3a", 0, 0, 0.2262], ["Mn", "3a", 0, 0, 0.4427], ["Co", "9b", 0.1623, 0.8377, 0.5542], ["Co", "9b", 0.1624, 0.8376, 0.7798], ["Co", "9b", 0.1701, 0.8299, 0.3369]]}}, "run_times": {"relaxation_and_ground_state": ["The learned potential PET-OMat, first guess at the structure, which DFT may not use (12 atoms): 10 s on 4 vCPUs (AMD EPYC).", "r²SCAN single point, 2 runs (12 atoms, spin-polarised): 44 s (108 k-points) and 1.8 min (320 k-points, light settings) on 4 vCPUs (AMD EPYC).", "r²SCAN single point (12 atoms, 320 k-points, spin-polarised, light settings): 74 s on one H100 GPU.", "r²SCAN single point, 3 runs (spin-polarised, light settings): from 59 s (12 atoms, 320 k-points) to 5.9 min (24 atoms, 200 k-points) on 16 vCPUs (AMD EPYC), summing to 12 min.", "r²SCAN relaxation, 4 runs (spin-polarised): from 32 s (12 atoms, 320 k-points, 9 steps) to 7.8 min (24 atoms, 150 k-points, 22 steps) on 16 vCPUs (AMD EPYC), summing to 10 min.", "r²SCAN relaxation (12 atoms, 320 k-points, spin-polarised, 8 steps): 1.8 min on 4 vCPUs (Intel Xeon 6975P-C).", "r²SCAN single point, 12 runs (spin-polarised): from 32 s (12 atoms, 320 k-points, light settings) to 4.7 min (24 atoms, 200 k-points, light settings) on 4 vCPUs, summing to 16 min.", "r²SCAN single point, 5 runs (spin-polarised): from 15 s (24 atoms, 200 k-points, light settings) to 2.3 min (24 atoms, 160 k-points, light settings) on 16 vCPUs (AMD EPYC), summing to 4.9 min.", "r²SCAN single point, 2 runs (spin-polarised, light settings): 4 s (24 atoms, 200 k-points) and 4 s (48 atoms, 100 k-points) on one H100 GPU.", "r²SCAN single point, with its SCF unconverged, 2 runs (12 atoms, 320 k-points, spin-polarised, light settings): 3.4 to 7.9 min each on 4 vCPUs.", "r²SCAN single point with band energies (12 atoms, 700 k-points, bands at 168 k-points, spin-polarised): 47 s on 16 vCPUs (AMD EPYC).", "Together these used 9.6 vCPU-hours and 82 s of an H100."]}}